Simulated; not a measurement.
{"formula": "Y4CoGa3", "space_group": "Pmm2", "property": "magnetic moments under pressure", "method": {"name": "r²SCAN, from cells of slightly less and more volume with the shape and atoms relaxed, at 0 K", "program": "dft", "known_error": "In our tests of r²SCAN on three strongly magnetic metals, the net moment's fall with pressure was within 12% of the measured one in two of them, but three times too small in YFe₂, and in 29 crystals whose d ln m/d ln V was 1 or more, another meta-GGA found no magnetic order in half, and typically differed by a factor of two in the rest."}, "notes": ["The remaining notes are on the crystal's structure and ground state.", "r²SCAN puts the magnetic metals Cr, Fe and Co too low in energy beside many of their compounds, so one that has been made can seem unstable, most of all where that element is among its competing phases.", "r²SCAN can give a metal moments that are too large, or that the real one lacks, and can choose the wrong order."], "structure": {"cell": {"a": 4.121, "b": 4.157, "c": 10.808}, "sites": [["Y", "1a", 0, 0, 0], ["Y", "1b", 0, 0.5, 0.2944], ["Y", "1c", 0.5, 0, 0.5168], ["Y", "1d", 0.5, 0.5, 0.7908], ["Co", "1a", 0, 0, 0.7145], ["Ga", "1b", 0, 0.5, 0.5828], ["Ga", "1c", 0.5, 0, 0.2242], ["Ga", "1d", 0.5, 0.5, 0.0795]], "relaxed_in": "r²SCAN", "starting_structure": "a calculated one from the Alexandria database"}, "values": {"log_moment_slope_with_log_volume": 0.87, "hydrostatic_bulk_modulus_GPa": 67.8}, "ground_state": {"method": "r²SCAN", "program": "dft", "energy_above_hull_meV_per_atom": 69, "magnetic_order": "ferromagnetic"}, "notes_on_the_results": {"notes": ["With 2% less and more volume (steps of 0.02 in ln V), and the shape and atoms relaxed, in the same magnetic order, the pressure changes by +1.41 and −1.30 GPa, which is a bulk modulus of 67.8 GPa. Each 1% of volume changes a by 0.42%, b by 0.24% and c by 0.34%.", "The integral of the spin density's size, which is 0.39 μB per atom, changes by −1.81% when squeezed and by +1.67% when stretched, so d ln m/d ln V is 0.87. The net moment changes by −0.031 and +0.020 μB per formula unit."]}, "run_times": {"this_property": ["r²SCAN relaxation in a fixed cell, 8 runs (8 atoms, 486 k-points, spin-polarised): from 37 s (3 steps) to 2.6 min (4 steps) on 16 vCPUs, summing to 12 min."]}}